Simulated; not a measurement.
{"formula": "Cu3N", "space_group": "Pm-3m", "property": "the electronic and static permittivities, Born charges and optical vibrations at Γ", "method": {"name": "the dielectric response, starting from the crystal as relaxed in r²SCAN+D3", "program": "our DFT code", "run_in": "r²SCAN+D3", "as_run": ["Our DFT code calculated the response to a field and the vibrations at Γ by perturbation theory in r²SCAN+D3, for the relaxed crystal. The k-mesh may be coarse for the vibrations. It wasn't refined further, since a small error in their forces would change the static permittivity by under 4%."], "by_quantity": ["birefringence: r²SCAN+D3, of the electrons alone, at long wavelengths; in size", "refractive index: r²SCAN+D3, of the electrons alone, at long wavelengths"], "in_general": "Perturbation theory gives the electronic permittivity and, except in most magnets, the Born charges. Where it can't take the ground state's functional, another stands in. Harmonic vibrations give the ions' part. Against measurements, r²SCAN's electronic permittivity was typically 5% off (HSE06's 2%), at worst 31% high or 66% low, and the top frequency 3%. Across 120 crystals, r²SCAN's static permittivity was typically 4% off below 20, and 21% above. Our DFT code gives the electrons' response and force constants. A repeat uses VASP. Our own scripts take slopes where runs give only forces or Berry phases, impose symmetry and sum rules, find the modes, and apply Gonze and Lee's formulas.", "caveats": ["In our tests r²SCAN's ε∞ was 7% above measurement in GaAs, but 29% in Cu₂O, whose band edge has d states."]}, "caution": "Some of these results are doubtful; see the notes after them.", "values": {"electronic_permittivity": 13.06, "static_permittivity": 13.4, "refractive_index": 3.613, "birefringence": 0, "lowest_optical_vibration_at_Γ_in_cm⁻¹": 93, "highest_vibration_at_Γ_without_the_longitudinal_shift_in_cm⁻¹": 687, "highest_vibration_at_Γ_with_the_longitudinal_shift_in_cm⁻¹": 696}, "structure": {"cell": {"a": 3.768}, "sites": [["Cu", "3c", 0, 0.5, 0.5], ["N", "1b", 0.5, 0.5, 0.5]], "relaxed_in": "r²SCAN+D3", "starting_structure": "a measured one from the Crystallography Open Database"}, "notes_on_the_results": {"notes": ["Our DFT code calculated the response to a field and the vibrations at Γ by perturbation theory in r²SCAN+D3, for the relaxed crystal. The k-mesh may be coarse for the vibrations. It wasn't refined further, since a small error in their forces would change the static permittivity by under 4%.", "Electronic permittivity ε∞, with the ions held: 13.06. Well below the gap and above the vibrations, the mean gives a refractive index of 3.613. In r²SCAN+D3, whose gaps are usually too narrow, the least direct gap is only 0.76 eV, so the index and the figures that follow from it may be too large. In our tests r²SCAN's ε∞ was 7% above measurement in GaAs, but 29% in Cu₂O, whose band edge has d states.", "Born charges in e, as means over directions: Cu +0.47 (principal values −0.04, −0.04 and +1.49), N −1.41.", "Static permittivity, with the ions free and the cell held: 13.4. Of the 0.35 that the ions add to the mean, 0.35 comes from the vibration at 687 cm⁻¹ (kinetic energy 82% N and 18% Cu). The polar vibrations' mean frequency, weighted by what each adds and taken over inverse squares, is 687 cm⁻¹. That leaves out those under 687 cm⁻¹, which together add under 0.01.", "Optical vibrations at Γ, without the longitudinal shift, in cm⁻¹: 93 (×3), 160* (×3), 687* (×3). Those marked * are infrared-active. The lowest one's kinetic energy is 100% Cu, and the highest one's 82% N and 18% Cu. With the field that a long polar wave brings, the highest frequency in any direction is 696 cm⁻¹."], "on_the_method": {"caveats": ["In r²SCAN+D3, whose gaps are usually too narrow, the least direct gap is only 0.76 eV, so the index and the figures that follow from it may be too large."]}}, "run_times": {"this_calculation": ["Our DFT code, r²SCAN+D3 DFPT Γ-point phonons, permittivity and Born charges with their ground state (4 atoms, 686 k-points, 2,000-point k-mesh for the density and further k-points of its own for the field's response): 45 s on 4 vCPUs (Intel Xeon)."]}}